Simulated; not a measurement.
{"material": "Im-3m Cr(100) on I4₁/amd YSi₂(001)", "family": "joints between two conductors", "design": {"substrate": "YSi2", "film": "Cr", "fit": 1}, "method": "One abrupt interface between two stoichiometric slabs in vacuum, at 0 K, with the film strained to the substrate. Indices are on the axes of each space group's standard setting. Each crystal was relaxed beforehand in r²SCAN+rVV10 in VASP. The learned potential PET-MAD ranked its faces and endings, and with D3 chose the arrangement, and but for magnetic metals and some other magnets set the film's thinning and inner displacements and each slab's far face, which DFT holds as they are. r²SCAN+rVV10 in our DFT code (PAW, 480 eV, dipole correction) relaxed up to 6 Å on each side of the interface, and the same atoms of each slab alone, for up to three pairs of endings. The values are those of the pair with the highest work of separation less the cost of its two cuts, which is the potential's less what the bare slabs gain in DFT.", "check_against_measurements": {"summary": "The works were compared with published values for 30 pairs. The 6 pairs of solid elements, whose values rest on estimated surface energies, were 0.27 J/m² off (root mean square), but the 24 of a metal on a carbide, nitride or boride, mostly measured as liquid drops and then raised by 28% (the median by which the solid metals' calculated surface energies exceed their liquids' measured surface tensions), were 1.3 J/m² too high on average, and their differences hardly beat predicting none (1.15 against 1.26 J/m²). The work functions of 41 faces, nearly all of elements, were 0.31 eV off, and 0.11 eV too low on average. Works between other compounds, and the distance, are unchecked. About a fifth of the library was added after this comparison: most of its magnets, ordered alloys and semimetals, every crystal of over 24 atoms, and those with Pr, Nd or a noble gas.", "properties": {"work of separation": {"bar": "missed, with an error in a change of 1.18 J/m², against a bar of 0.45 and 1.44 for predicting no change", "least_change_taken_as_resolved": "1.45 J/m²"}, "contact potential": {"bar": "missed, with an error in a change of 0.41 eV, against a bar of 0.30 and 0.82 for predicting no change", "least_change_taken_as_resolved": "0.45 eV"}}}, "warnings": ["r²SCAN makes chromium's moments several times too large, and its real order is a spin-density wave, so these values needn't be real chromium's.", "Chromium's calculated lattice constant is 2.3% over the measured one, so the strains aren't real chromium's.", "Nothing tests how far the two crystals would react in time, or whether this interface could be grown. Other faces, endings or oxygen contents can give very different values."], "caution": "Some of these results are doubtful; see the notes after them.", "substrate": {"formula": "YSi2", "space_group": "I4_1/amd", "lattice_lengths_A": [3.953, 3.953, 14.593], "face": "(001)", "cells_in_the_ending": 1, "outer_planes_before_relaxing": "Si, Y at 1.2 Å, Si at 2.4 Å", "on_the_relaxed_bare_face": "each element's outermost atom lies at a depth of 0.0 Å for Si and 1.1 Å for Y", "bare_work_function_eV": 4.53}, "film": {"formula": "Cr", "space_group": "Im-3m", "lattice_lengths_A": [2.951, 2.951, 2.951], "face": "(100)", "cells_in_the_ending": 1, "outer_planes_before_relaxing": "Cr, Cr at 1.5 Å, Cr at 3.0 Å", "space_group_note": "The group is that without the spins. The cell was relaxed in a magnetic order of lower symmetry.", "note": "The lattice lengths are the unstrained crystal's, and the bare levels the strained film's.", "bare_work_function_eV": 3.83}, "fit": "9 cells of Cr(100) on 5 of YSi₂(001), with [001] along [2-10], in 78.1 Å² and 132 atoms; the film is strained by −0.2% and −0.2% in the plane and +0.2% along its normal", "values": {"work_of_separation_J_per_m2": 3.15, "shortest_distance_across_A": 2.4, "contact_potential_eV": -0.7}, "standard_errors": {}, "definitions": {"work_of_separation_J_per_m2": "The energy to part the interface into two relaxed slabs, with the film still strained.", "shortest_distance_across_A": "The shortest distance between an atom of the substrate and one of the film.", "contact_potential_eV": "The film's work function less the substrate's, on the bare faces that join."}, "search": ["the learned potential PET-MAD, with D3's dispersion, relaxed 32 placings, and has a work of separation of 4.05 J/m² for this one", "YSi₂ ends, before relaxing and in one cell of its face, in Si, Y at 1.2 Å, Si at 2.4 Å", "Cr ends, before relaxing and in one cell of its face, in Cr, Cr at 1.5 Å, Cr at 3.0 Å", "the potential has no spin, and was given V in place of Cr", "in the search, magnetic Cr kept its bulk's structure throughout"], "other_endings": [], "bonding": "shortest distance across 2.40 Å (Cr–Si, the film's atom first); contacts within 1.17 times their covalent radii and 0.7 Å of both atoms' shortest: Cr–Si 32.0 per nm² at 2.40–2.90 Å", "magnetism": ["bulk Cr is antiferromagnetic, with 2.7 µB on Cr, which came lowest from 3 collinear starts in VASP's r²SCAN before it was relaxed, by 293 meV for each magnetic atom; longer and non-collinear orders weren't tried, and the real crystal's may differ", "in our DFT code's spheres, which differ from VASP's, its magnetic atoms nearest the interface have 2.1 to 2.6 µB on Cr, against 3.2 µB on Cr at the bare face; inside the slab they have 2.5 µB on Cr", "Cr's cells are counted as magnetic ones, and its slab's moments needn't cancel", "with spins started as in the bulk, the joined cell has −4.3 µB, and its parts 0.0"], "moments_of_the_structures_atoms_bohr_magnetons": [0.0, 0.0, 0.0, 0.0, 0.0, 0.0, 0.01, 0.0, 0.01, -0.0, 0.02, -0.09, 0.0, 0.0, 0.0, -0.0, 0.0, 0.0, -0.0, 0.0, -0.0, -0.0, 0.03, -0.09, 0.0, 0.0, 0.0, 0.0, 0.0, 0.0, 0.0, 0.0, 0.0, -0.01, 0.02, -0.09, 0.0, 0.0, 0.0, 0.0, 0.01, -0.0, 0.0, 0.0, 0.0, -0.01, 0.02, -0.09, 0.0, 0.0, 0.0, 0.0, 0.0, -0.0, -0.0, 0.01, -0.0, -0.01, 0.02, -0.12, -3.27, 2.65, -2.47, 2.51, -2.48, 2.5, -2.45, 2.64, -3.27, 2.65, -2.46, 2.51, -2.45, 2.5, -2.37, 2.64, -3.27, 2.65, -2.46, 2.51, -2.45, 2.51, -2.36, 2.13, -3.27, 2.65, -2.46, 2.5, -2.46, 2.47, -2.36, 2.58, -3.27, 2.65, -2.47, 2.5, -2.48, 2.47, -2.43, 2.59, -3.27, 2.65, -2.47, 2.51, -2.48, 2.49, -2.43, 2.62, -3.28, 2.65, -2.47, 2.5, -2.48, 2.47, -2.45, 2.6, -3.27, 2.65, -2.46, 2.5, -2.45, 2.47, -2.37, 2.58, -3.27, 2.65, -2.46, 2.51, -2.45, 2.49, -2.37, 2.62], "structure": {"cell_A": [[3.953, 7.905, 0.0], [-7.905, 3.953, 0.0], [0.0, 0.0, 38.4]], "symbols": "Si Y Si Si Y Si Si Y Si Si Y Si Si Y Si Si Y Si Si Y Si Si Y Si Si Y Si Si Y Si Si Y Si Si Y Si Si Y Si Si Y Si Si Y Si Si Y Si Si Y Si Si Y Si Si Y Si Si Y Si Cr Cr Cr Cr Cr Cr Cr Cr Cr Cr Cr Cr Cr Cr Cr Cr Cr Cr Cr Cr Cr Cr Cr Cr Cr Cr Cr Cr Cr Cr Cr Cr Cr Cr Cr Cr Cr Cr Cr Cr Cr Cr Cr Cr Cr Cr Cr Cr Cr Cr Cr Cr Cr Cr Cr Cr Cr Cr Cr Cr Cr Cr Cr Cr Cr Cr Cr Cr Cr Cr Cr Cr", "substrate_atoms": 60, "positions_from_the_learned_potential_A": [[-1.97, 3.95, 6.72], [-3.95, 5.93, 7.81], [-1.97, 3.95, 9.0], [-1.97, 5.93, 10.25], [-3.95, 3.95, 11.44], [-1.98, 5.93, 12.56], [-3.95, 5.93, 13.81], [-1.97, 3.95, 14.97], [-3.95, 5.92, 16.14], [-3.95, 3.9, 17.49], [-2.04, 5.78, 18.41], [-1.28, 7.88, 20.13], [-1.97, 7.9, 6.72], [-3.95, 9.88, 7.81], [-1.97, 7.9, 9.0], [-1.97, 9.88, 10.25], [-3.95, 7.9, 11.44], [-1.98, 9.88, 12.56], [-3.95, 9.88, 13.81], [-2.01, 7.92, 14.98], [-4.03, 9.94, 16.13], [-3.96, 7.95, 17.46], [-1.98, 9.88, 18.15], [-3.93, 2.7, 20.12], [-5.93, 3.95, 6.72], [0.0, 1.97, 7.81], [-5.93, 3.95, 9.0], [-5.93, 5.93, 10.25], [-3.95, 11.86, 11.44], [-5.93, 5.93, 12.56], [0.0, 1.98, 13.81], [-5.9, 3.94, 14.97], [0.05, 1.92, 16.16], [-7.85, 3.96, 17.59], [-5.86, 6.08, 18.41], [-3.99, 9.18, 20.13], [-5.93, 7.9, 6.72], [0.0, 5.93, 7.81], [-5.93, 7.9, 9.0], [1.98, 5.93, 10.25], [-0.0, 3.95, 11.44], [1.98, 5.93, 12.56], [0.0, 5.93, 13.81], [1.97, 3.96, 14.98], [-0.06, 5.98, 16.15], [-0.0, 3.95, 17.38], [1.86, 5.97, 18.38], [-6.64, 3.99, 20.12], [1.98, 7.9, 6.72], [0.0, 9.88, 7.81], [1.98, 7.9, 9.0], [-1.97, 1.97, 10.25], [-0.0, 7.9, 11.44], [-1.98, 1.98, 12.56], [-3.95, 1.98, 13.81], [1.97, 7.91, 14.92], [0.07, 9.83, 16.14], [-0.05, 7.9, 17.58], [-1.86, 1.93, 18.4], [-0.0, 3.96, 19.93], [-2.64, 5.28, 31.68], [-4.62, 4.62, 30.21], [-2.64, 5.28, 28.73], [-4.62, 4.62, 27.25], [-2.64, 5.28, 25.77], [-4.62, 4.62, 24.3], [-2.64, 5.28, 22.82], [-4.62, 4.62, 21.34], [-1.32, 7.91, 31.68], [-3.3, 7.25, 30.21], [-1.32, 7.91, 28.73], [-3.3, 7.25, 27.25], [-1.32, 7.91, 25.77], [-3.3, 7.25, 24.3], [-1.32, 7.91, 22.82], [-3.3, 7.25, 21.34], [-3.96, 2.64, 31.68], [-1.98, 9.89, 30.21], [-3.96, 2.64, 28.73], [-1.98, 9.89, 27.25], [-3.96, 2.64, 25.77], [-1.98, 9.89, 24.3], [-3.96, 2.64, 22.82], [-1.98, 9.89, 21.34], [-0.0, 3.96, 31.68], [-1.98, 3.3, 30.21], [-0.0, 3.96, 28.73], [-1.98, 3.3, 27.25], [-0.0, 3.96, 25.77], [-1.98, 3.3, 24.3], [-0.0, 3.96, 22.82], [-1.98, 3.3, 21.34], [1.31, 6.59, 31.68], [-0.66, 5.94, 30.21], [1.31, 6.59, 28.73], [-0.66, 5.94, 27.25], [1.31, 6.59, 25.77], [-0.66, 5.94, 24.3], [1.31, 6.59, 22.82], [-0.66, 5.94, 21.34], [-1.32, 1.32, 31.68], [0.65, 8.57, 30.21], [-1.32, 1.32, 28.73], [0.65, 8.57, 27.25], [-1.32, 1.32, 25.77], [0.65, 8.57, 24.3], [-1.32, 1.32, 22.82], [0.65, 8.57, 21.34], [-5.28, 6.59, 31.68], [0.65, 1.98, 30.21], [-5.28, 6.59, 28.73], [0.65, 1.98, 27.25], [-5.28, 6.59, 25.77], [0.65, 1.98, 24.3], [-5.28, 6.59, 22.82], [0.65, 1.98, 21.34], [-3.96, 9.23, 31.68], [1.97, 4.62, 30.21], [-3.96, 9.23, 28.73], [1.97, 4.62, 27.25], [-3.96, 9.23, 25.77], [1.97, 4.62, 24.3], [-3.96, 9.23, 22.82], [1.97, 4.62, 21.34], [-6.59, 3.96, 31.68], [3.29, 7.25, 30.21], [-6.59, 3.96, 28.73], [3.29, 7.25, 27.25], [-6.59, 3.96, 25.77], [3.29, 7.25, 24.3], [-6.59, 3.96, 22.82], [3.29, 7.25, 21.34]], "relaxed_positions_A": [[-1.97, 3.95, 6.72], [-3.95, 5.93, 7.81], [-1.97, 3.95, 9.0], [-1.97, 5.93, 10.25], [-3.95, 3.95, 11.44], [-1.98, 5.93, 12.56], [-3.95, 5.93, 13.81], [-1.97, 3.95, 14.97], [-3.95, 5.93, 16.15], [-3.96, 3.93, 17.47], [-2.03, 5.79, 18.44], [-1.21, 7.9, 20.14], [-1.97, 7.9, 6.72], [-3.95, 9.88, 7.81], [-1.97, 7.9, 9.0], [-1.97, 9.88, 10.25], [-3.95, 7.9, 11.44], [-1.98, 9.88, 12.56], [-3.95, 9.88, 13.81], [-1.99, 7.9, 14.96], [-4.01, 9.93, 16.14], [-3.95, 7.93, 17.46], [-1.98, 9.88, 18.16], [-3.94, 2.72, 20.14], [-5.93, 3.95, 6.72], [0.0, 1.97, 7.81], [-5.93, 3.95, 9.0], [-5.93, 5.93, 10.25], [-3.95, 11.86, 11.44], [-5.93, 5.93, 12.56], [0.0, 1.98, 13.81], [-5.91, 3.95, 14.96], [0.05, 1.92, 16.18], [-7.88, 3.96, 17.57], [-5.88, 6.07, 18.44], [-3.97, 9.15, 20.15], [-5.93, 7.9, 6.72], [0.0, 5.93, 7.81], [-5.93, 7.9, 9.0], [1.98, 5.93, 10.25], [0.0, 3.95, 11.44], [1.98, 5.93, 12.56], [0.0, 5.93, 13.81], [1.96, 3.96, 14.96], [-0.05, 5.98, 16.18], [-0.0, 3.95, 17.36], [1.87, 5.97, 18.42], [-6.71, 3.96, 20.13], [1.98, 7.9, 6.72], [0.0, 9.88, 7.81], [1.98, 7.9, 9.0], [-1.97, 1.97, 10.25], [0.0, 7.9, 11.44], [-1.98, 1.98, 12.56], [-3.95, 1.98, 13.81], [1.98, 7.91, 14.94], [0.06, 9.83, 16.14], [-0.03, 7.9, 17.56], [-1.87, 1.94, 18.43], [-0.0, 3.96, 19.92], [-2.64, 5.28, 31.7], [-4.62, 4.62, 30.23], [-2.64, 5.28, 28.75], [-4.62, 4.62, 27.27], [-2.64, 5.28, 25.8], [-4.62, 4.62, 24.31], [-2.63, 5.28, 22.83], [-4.64, 4.68, 21.37], [-1.32, 7.91, 31.7], [-3.3, 7.25, 30.23], [-1.32, 7.91, 28.75], [-3.3, 7.25, 27.27], [-1.32, 7.91, 25.79], [-3.3, 7.25, 24.31], [-1.31, 7.91, 22.82], [-3.28, 7.18, 21.37], [-3.96, 2.64, 31.7], [-1.98, 9.89, 30.23], [-3.96, 2.64, 28.75], [-1.98, 9.89, 27.27], [-3.96, 2.64, 25.79], [-1.98, 9.89, 24.32], [-3.96, 2.65, 22.82], [-1.98, 9.89, 21.39], [-0.01, 3.96, 31.7], [-1.98, 3.3, 30.23], [-0.01, 3.96, 28.75], [-1.98, 3.3, 27.27], [-0.01, 3.96, 25.79], [-1.98, 3.31, 24.32], [-0.01, 3.96, 22.82], [-1.98, 3.36, 21.36], [1.31, 6.59, 31.7], [-0.67, 5.93, 30.23], [1.31, 6.59, 28.75], [-0.67, 5.93, 27.27], [1.31, 6.59, 25.8], [-0.66, 5.93, 24.32], [1.31, 6.58, 22.85], [-0.6, 5.92, 21.36], [-1.32, 1.32, 31.7], [0.65, 8.57, 30.23], [-1.32, 1.32, 28.75], [0.65, 8.57, 27.27], [-1.32, 1.33, 25.8], [0.65, 8.57, 24.32], [-1.32, 1.34, 22.85], [0.73, 8.58, 21.4], [-5.28, 6.59, 31.7], [0.65, 1.98, 30.23], [-5.28, 6.59, 28.75], [0.65, 1.98, 27.27], [-5.28, 6.59, 25.8], [0.65, 1.98, 24.32], [-5.29, 6.59, 22.83], [0.59, 1.99, 21.36], [-3.96, 9.23, 31.7], [1.97, 4.62, 30.23], [-3.96, 9.23, 28.75], [1.97, 4.62, 27.27], [-3.96, 9.23, 25.79], [1.97, 4.61, 24.32], [-3.96, 9.22, 22.83], [1.96, 4.56, 21.36], [-6.59, 3.96, 31.7], [3.29, 7.25, 30.23], [-6.59, 3.96, 28.75], [3.29, 7.25, 27.27], [-6.6, 3.96, 25.79], [3.28, 7.25, 24.32], [-6.6, 3.96, 22.82], [3.21, 7.24, 21.4]], "largest_force_eV_per_A": 0.035}, "notes_on_the_results": {"warnings": ["The joined cell has rearranged, moving an atom of Si in YSi₂ by 1.3 Å, and another search could end elsewhere."]}, "run_times": ["structure search with the learned potential PET-MAD and D3 (132 atoms): 123 s on 16 vCPUs (Intel Xeon).", "r²SCAN+rVV10 relaxation of a slab in our DFT code, 3 runs (60 to 132 atoms): 24 to 661 s each on 16 vCPUs (AMD EPYC, Intel Xeon).", "r²SCAN+rVV10 single point of a slab in our DFT code (132 atoms): 485 s on 60 vCPUs (Intel Xeon).", "r²SCAN+rVV10 single point of a slab in our DFT code, 2 runs (60 to 72 atoms): 18 to 33 s each on 16 vCPUs (AMD EPYC)."]}